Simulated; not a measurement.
{"material": "Mo(110) on ZrO₂(001) (baddeleyite structure)", "family": "metal films on oxides and halides", "design": {"metal": "Mo(110)", "substrate": "ZrO2(001)"}, "interface": "Mo(110) on ZrO₂(001) (baddeleyite structure)", "metal_structure": "bcc", "model": "A clean film on a clean face, at 0 K. It is strained to a common cell with at least six of its atoms to a layer, and never to a smaller one or a multiple of that, even where the two lattices match, so it usually meets the face at many different sites. The work of adhesion is the work to part them, or twice the metal's surface energy if that is less. The contact angle follows from it by the Young–Dupré equation.", "method": "r²SCAN+rVV10 with PAW at 450 eV, in the DFT code. The learned potential PET-MAD searched for the face's reconstruction and the film's placing, and DFT relaxed the lowest that it found, with the ceramic's lower half held and the film's outer layers rigid. There is no dipole correction. Each material's crystal and surface energy, and an insulator's band edges, were calculated once beforehand, and aren't among this design's timed runs.", "check_against_measurements": {"summary": "The work of adhesion was compared with published wetting, mostly read at second hand (Harding 1970, Ogino 1973, Li 1992, Gladkikh 2015, and others). Nearly all is of liquid drops, whose works were divided by 0.78, the median ratio of the liquids' measured tensions to the calculated surface energies. On 46 pairs, changes were 0.73 J/m² off, against 0.84 for predicting none, but changes of substrate alone were no better than predicting none, and Fe, Co and Ni on silica came out about 1 J/m² too low. So the least change is supported only for a change of metal. A single contact angle, fitted to all pairs, does better, at 0.60. Pairs that reacted in the laboratory were left out, though some are allowed here, such as Ti on MgO. The angle was not scored, and the height and the barrier are unchecked. Three pairs that were found later, on Y₂O₃ and BaTiO₃, were missed by 0.4 to 0.6 J/m², and leave those figures nearly as they are. Only 16 of the listed crystals were compared, so the rest are unchecked, as are films of Sb, Bi and compounds.", "properties": {"work of adhesion": {"bar": "missed, with an error in a change of 0.73 J/m² where at most 0.45 was allowed, and 73% of signs right where 80% were needed", "least_change_taken_as_resolved": "0.8 J/m²"}}, "failed": {"a work of adhesion's change between two substrates": "an error in a change of 0.68 J/m², against a bar of 0.45 and 0.60 for predicting no change"}}, "work_of_adhesion_J_per_m2": 2.24, "work_to_part_J_per_m2": 2.24, "work_to_part_before_sides_relax_J_per_m2": 2.98, "work_to_part_by_PET_MAD_J_per_m2": 1.76, "given_back_as_sides_relax_J_per_m2": {"film": 0.15, "ceramic": 0.59}, "contact_angle_degrees": 110, "metal_surface_energy_J_per_m2": 3.37, "ceramic_surface_energy_mean_of_both_faces_J_per_m2": 1.85, "first_layer_above_highest_ceramic_atom_angstrom": 1.53, "first_layer_to_nearest_ceramic_atom": {"Mo–O": {"least_angstrom": 2.03, "mean_angstrom": 2.29, "film_atoms": 12, "film_atoms_near_the_least": 9, "near_means_within_angstrom": 0.35}, "Mo–Zr": {"least_angstrom": 2.87, "mean_angstrom": 3.13, "film_atoms": 12, "film_atoms_near_the_least": 7, "near_means_within_angstrom": 0.35}}, "in_the_top_angstrom_of_a_cell_of_the_bare_face": "2 O and 1 Zr", "area_angstrom2": 80.5, "film_principal_strains": [-0.0005, -0.039], "angle_as_laid_between_film_shortest_in_plane_bond_and_face_shortest_repeat_degrees": 18.8, "k_mesh": [5, 2, 1], "electron_barrier_with_HSE06_edges_eV": 1.27, "ceramic_HSE06_gap_on_its_mesh_eV": 5.23, "barrier_range_over_the_middle_atoms_eV": 0.47, "barrier_definition": "The bulk's HSE06 conduction edge, lined up on the electrostatic potential at the slab's middle atoms, less the slab's r²SCAN+rVV10 Fermi level. The range is the span of those atoms' line-ups. That span is between single sites of a thin, relaxed slab, and isn't the mean's error. In 173 test designs the innermost atoms alone moved the mean by at most about 0.25 eV.", "bulk_HSE06_and_r2SCAN_edges_seconds_on_16_CPUs": 103, "crystals": ["ZrO₂ is indexed in P21/c, with a = 5.131 Å, b = 5.232 Å, c = 5.290 Å, β = 99.2°, as DFT relaxed it."], "structure_relaxed_by_PET_MAD": {"cell_angstrom": [[0.0, 5.232, 0.0], [-15.392, 0.0, 0.0], [0.0, 0.0, 29.482]], "elements": ["O", "O", "O", "O", "O", "O", "Zr", "Zr", "Zr", "Zr", "Zr", "Zr", "O", "O", "O", "O", "O", "O", "O", "O", "O", "O", "O", "O", "Zr", "Zr", "Zr", "Zr", "Zr", "Zr", "O", "O", "O", "O", "O", "O", "O", "O", "O", "O", "O", "O", "Zr", "Zr", "Zr", "Zr", "Zr", "Zr", "O", "O", "O", "O", "O", "O", "O", "O", "O", "O", "O", "O", "Zr", "Zr", "Zr", "Zr", "Zr", "Zr", "O", "O", "O", "O", "O", "O", "Mo", "Mo", "Mo", "Mo", "Mo", "Mo", "Mo", "Mo", "Mo", "Mo", "Mo", "Mo", "Mo", "Mo", "Mo", "Mo", "Mo", "Mo", "Mo", "Mo", "Mo", "Mo", "Mo", "Mo", "Mo", "Mo", "Mo", "Mo", "Mo", "Mo", "Mo", "Mo", "Mo", "Mo", "Mo", "Mo", "Mo", "Mo", "Mo", "Mo", "Mo", "Mo", "Mo", "Mo", "Mo", "Mo", "Mo", "Mo"], "positions_angstrom": [[-8.759, 1.522, 5.5], [-3.629, 1.522, 5.5], [-13.89, 1.522, 5.5], [-6.431, 4.196, 5.853], [-1.3, 4.196, 5.853], [-11.561, 4.196, 5.853], [-9.981, 0.241, 6.418], [-4.851, 0.241, 6.418], [-15.112, 0.241, 6.418], [-7.605, 2.786, 6.655], [-2.474, 2.786, 6.655], [-12.736, 2.786, 6.655], [-6.096, 1.551, 7.164], [-0.965, 1.551, 7.164], [-11.226, 1.551, 7.164], [-9.188, 3.913, 7.59], [-4.058, 3.913, 7.59], [-14.319, 3.913, 7.59], [-8.831, 1.223, 8.071], [-3.7, 1.223, 8.071], [-13.962, 1.223, 8.071], [-6.849, 3.55, 8.598], [-1.718, 3.55, 8.598], [-11.979, 3.55, 8.598], [-5.176, 2.394, 9.004], [-0.045, 2.394, 9.004], [-10.307, 2.394, 9.004], [-8.047, 4.996, 9.369], [-2.917, 4.996, 9.369], [-13.178, 4.996, 9.369], [-6.39, 0.945, 9.763], [-1.259, 0.945, 9.763], [-11.52, 0.945, 9.763], [-9.638, 3.881, 10.402], [-4.507, 3.881, 10.402], [-14.768, 3.881, 10.402], [-9.192, 1.33, 10.745], [-4.047, 1.33, 10.705], [-14.283, 1.333, 10.712], [-7.272, 4.29, 11.27], [-2.145, 4.288, 11.292], [-12.386, 4.258, 11.257], [-5.625, 0.24, 11.639], [-0.464, 0.21, 11.63], [-10.771, 0.246, 11.676], [-8.501, 2.858, 12.036], [-3.364, 2.831, 12.012], [-13.614, 2.833, 12.042], [-6.822, 1.674, 12.452], [-1.684, 1.655, 12.398], [-11.976, 1.624, 12.588], [-10.0, 4.022, 13.046], [-4.885, 3.989, 13.002], [-15.158, 3.947, 12.999], [-9.582, 1.418, 13.452], [-4.433, 1.339, 13.387], [-14.715, 1.294, 13.374], [-7.614, 3.643, 13.889], [-2.566, 3.486, 13.953], [-12.684, 3.743, 13.848], [-5.991, 2.52, 14.311], [-0.927, 2.36, 14.29], [-11.136, 2.576, 14.413], [-8.73, 5.158, 14.596], [-3.678, 5.058, 14.576], [-13.989, 5.014, 14.618], [-7.033, 0.953, 15.073], [-1.876, 0.688, 15.008], [-12.46, 1.17, 15.385], [-5.157, 3.927, 15.694], [-15.051, 3.383, 15.531], [-10.415, 4.483, 15.696], [-25.043, 5.869, 17.283], [-22.536, 6.655, 17.079], [-25.066, 3.176, 17.217], [-22.466, 3.971, 17.25], [-19.9, 5.109, 17.332], [-17.353, 5.97, 17.078], [-14.811, 6.776, 17.271], [-19.922, 7.629, 17.204], [-17.392, 3.306, 17.39], [-14.725, 4.24, 17.355], [-27.604, 4.901, 17.09], [-27.63, 7.542, 17.274], [-26.329, 6.735, 19.455], [-23.762, 7.6, 19.501], [-26.322, 4.117, 19.463], [-23.752, 4.998, 19.446], [-21.206, 5.889, 19.451], [-18.629, 6.774, 19.508], [-16.07, 7.632, 19.467], [-21.221, 3.237, 19.441], [-18.621, 4.175, 19.474], [-16.057, 5.052, 19.495], [-13.481, 5.901, 19.502], [-13.474, 3.293, 19.485], [-25.04, 5.884, 21.759], [-22.475, 6.756, 21.759], [-25.04, 3.268, 21.759], [-22.475, 4.14, 21.759], [-19.91, 5.012, 21.759], [-17.344, 5.884, 21.759], [-14.779, 6.756, 21.759], [-19.91, 7.628, 21.759], [-17.344, 3.268, 21.759], [-14.779, 4.14, 21.759], [-27.606, 5.012, 21.759], [-27.606, 7.628, 21.759], [-26.323, 6.756, 23.982], [-23.758, 7.628, 23.982], [-26.323, 4.14, 23.982], [-23.758, 5.012, 23.982], [-21.192, 5.884, 23.982], [-18.627, 6.756, 23.982], [-16.062, 7.628, 23.982], [-21.192, 3.268, 23.982], [-18.627, 4.14, 23.982], [-16.062, 5.012, 23.982], [-13.496, 5.884, 23.982], [-13.496, 3.268, 23.982]]}, "structure_relaxed_by_DFT": {"cell_angstrom": [[0.0, 5.232, 0.0], [-15.392, 0.0, 0.0], [0.0, 0.0, 29.482]], "elements": ["O", "O", "O", "O", "O", "O", "Zr", "Zr", "Zr", "Zr", "Zr", "Zr", "O", "O", "O", "O", "O", "O", "O", "O", "O", "O", "O", "O", "Zr", "Zr", "Zr", "Zr", "Zr", "Zr", "O", "O", "O", "O", "O", "O", "O", "O", "O", "O", "O", "O", "Zr", "Zr", "Zr", "Zr", "Zr", "Zr", "O", "O", "O", "O", "O", "O", "O", "O", "O", "O", "O", "O", "Zr", "Zr", "Zr", "Zr", "Zr", "Zr", "O", "O", "O", "O", "O", "O", "Mo", "Mo", "Mo", "Mo", "Mo", "Mo", "Mo", "Mo", "Mo", "Mo", "Mo", "Mo", "Mo", "Mo", "Mo", "Mo", "Mo", "Mo", "Mo", "Mo", "Mo", "Mo", "Mo", "Mo", "Mo", "Mo", "Mo", "Mo", "Mo", "Mo", "Mo", "Mo", "Mo", "Mo", "Mo", "Mo", "Mo", "Mo", "Mo", "Mo", "Mo", "Mo", "Mo", "Mo", "Mo", "Mo", "Mo", "Mo"], "positions_angstrom": [[-8.759, 1.522, 5.5], [-3.629, 1.522, 5.5], [-13.89, 1.522, 5.5], [-6.431, 4.196, 5.853], [-1.3, 4.196, 5.853], [-11.561, 4.196, 5.853], [-9.981, 0.241, 6.418], [-4.851, 0.241, 6.418], [-15.112, 0.241, 6.418], [-7.605, 2.786, 6.655], [-2.474, 2.786, 6.655], [-12.736, 2.786, 6.655], [-6.096, 1.551, 7.164], [-0.965, 1.551, 7.164], [-11.226, 1.551, 7.164], [-9.188, 3.913, 7.59], [-4.058, 3.913, 7.59], [-14.319, 3.913, 7.59], [-8.831, 1.223, 8.071], [-3.7, 1.223, 8.071], [-13.962, 1.223, 8.071], [-6.849, 3.55, 8.598], [-1.718, 3.55, 8.598], [-11.979, 3.55, 8.598], [-5.176, 2.394, 9.004], [-0.045, 2.394, 9.004], [-10.307, 2.394, 9.004], [-8.047, 4.996, 9.369], [-2.917, 4.996, 9.369], [-13.178, 4.996, 9.369], [-6.39, 0.945, 9.763], [-1.259, 0.945, 9.763], [-11.52, 0.945, 9.763], [-9.638, 3.881, 10.402], [-4.507, 3.881, 10.402], [-14.768, 3.881, 10.402], [-9.202, 1.327, 10.722], [-4.053, 1.33, 10.68], [-14.291, 1.334, 10.687], [-7.263, 4.278, 11.237], [-2.147, 4.296, 11.276], [-12.376, 4.24, 11.211], [-5.626, 0.24, 11.65], [-0.465, 0.222, 11.654], [-10.779, 0.242, 11.691], [-8.501, 2.856, 12.038], [-3.35, 2.824, 12.016], [-13.619, 2.833, 12.047], [-6.851, 1.649, 12.428], [-1.688, 1.662, 12.378], [-12.008, 1.596, 12.572], [-9.985, 4.04, 13.025], [-4.89, 3.991, 12.979], [-15.154, 3.965, 12.991], [-9.598, 1.432, 13.437], [-4.453, 1.341, 13.356], [-14.722, 1.306, 13.356], [-7.604, 3.654, 13.844], [-2.575, 3.475, 13.934], [-12.631, 3.78, 13.759], [-5.994, 2.538, 14.295], [-0.921, 2.385, 14.318], [-11.14, 2.606, 14.405], [-8.706, 5.176, 14.57], [-3.672, 5.056, 14.537], [-13.922, 5.033, 14.585], [-7.029, 0.978, 15.035], [-1.895, 0.696, 14.925], [-12.437, 1.184, 15.358], [-5.177, 3.959, 15.667], [-14.876, 3.319, 15.457], [-10.379, 4.529, 15.671], [-25.022, 5.894, 17.259], [-22.509, 6.682, 17.055], [-25.025, 3.206, 17.195], [-22.425, 4.004, 17.225], [-19.863, 5.131, 17.289], [-17.327, 5.968, 17.011], [-14.817, 6.799, 17.23], [-19.906, 7.669, 17.206], [-17.379, 3.317, 17.354], [-14.732, 4.24, 17.264], [-27.572, 4.921, 17.089], [-27.616, 7.564, 17.217], [-26.32, 6.746, 19.427], [-23.743, 7.626, 19.473], [-26.315, 4.128, 19.439], [-23.742, 5.012, 19.421], [-21.187, 5.908, 19.434], [-18.606, 6.783, 19.489], [-16.046, 7.657, 19.439], [-21.193, 3.27, 19.436], [-18.606, 4.185, 19.451], [-16.048, 5.069, 19.471], [-13.474, 5.908, 19.444], [-13.476, 3.298, 19.448], [-25.024, 5.904, 21.713], [-22.458, 6.776, 21.713], [-25.024, 3.288, 21.713], [-22.458, 4.16, 21.713], [-19.893, 5.032, 21.713], [-17.328, 5.904, 21.713], [-14.762, 6.776, 21.713], [-19.893, 7.648, 21.713], [-17.328, 3.288, 21.713], [-14.762, 4.16, 21.713], [-27.589, 5.032, 21.713], [-27.589, 7.648, 21.713], [-26.306, 6.776, 23.935], [-23.741, 7.648, 23.935], [-26.306, 4.16, 23.935], [-23.741, 5.032, 23.935], [-21.176, 5.904, 23.935], [-18.61, 6.776, 23.935], [-16.045, 7.648, 23.935], [-21.176, 3.288, 23.935], [-18.61, 4.16, 23.935], [-16.045, 5.032, 23.935], [-13.48, 5.904, 23.935], [-13.48, 3.288, 23.935]]}, "run_times": ["search of a film's placings with PET-MAD (120 atoms): 176 s on 16 vCPUs (AMD EPYC).", "r²SCAN+rVV10 relaxation of a slab, 5 runs (48 to 120 atoms): 25 to 299 s each on 16 vCPUs (AMD EPYC, Intel Xeon).", "r²SCAN+rVV10 levels of a slab (120 atoms): 93 s on 16 vCPUs (AMD EPYC)."]}